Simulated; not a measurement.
{"property": "core-level binding energies and their shifts (XPS)", "surface": "hydroxylated monoclinic HfO₂(-111), with 2.3 terminal OH and 2.3 bridging OH per nm²", "species": "HfI4 (hafnium tetraiodide), adsorbed whole. Its Hf is bonded to 1 O of the surface; 3 of its I are each bonded to 1 Hf of the surface. Within the slab 1 O–H bond opened and 1 O–H bond formed.", "structure_from": "r²SCAN+rVV10 in our DFT code relaxed it, after a search with a learned potential. It's the lowest structure found in which the adsorbate stays whole, but the search also met a lower product of a reaction. In that functional it lies at -2.92 eV from the clean slab and the free adsorbate.", "series": ["Core levels after adsorption of compounds of Hf on hydroxylated monoclinic HfO₂(-111), with 2.3 terminal OH and 2.3 bridging OH per nm², changing the ligands", "Core levels after adsorption of the compounds MI4 on hydroxylated monoclinic HfO₂(-111), with 2.3 terminal OH and 2.3 bridging OH per nm², changing the central atom M", "Core levels after adsorption of HfI4 on hydroxylated crystalline oxides, changing the oxide", "Core levels after adsorption of HfI4 on the metals, nitrides and oxides that meet in selective deposition, changing the surface", "Core levels after adsorption of HfI4 on monoclinic HfO₂(-111), changing how the surface is ended"], "slab": "The slab was cut from the bulk crystal, with 3 trilayers, of which the lowest is held. Water was split on it, at places that were sought with the learned potential PET-MAD and ranked in r²SCAN+rVV10. Its back has the same ending, which is held too. Here its cell has 12 H, 78 O, 37 Hf and 4 I in all, on 1.31 nm², which makes 0.76 of the added species per nm². A terminal OH can lean over to bridge two Hf at almost no change of energy, so an adsorbate can move it. On the like face of ZrO₂ every OH is bridging.", "definition": "A binding energy is the energy that takes one electron out of that atom's core shell, with the other electrons relaxed and the nuclei held, as in the main line of an X-ray photoelectron spectrum (XPS). It counts from the clean face's vacuum level, with the substrate's own lines held where they are on the clean face, as spectra are aligned in practice. A measured spectrum counts from the sample's Fermi level, and so lies several eV lower, so it's the distances between the lines here, the substrate's included, that compare with one. A shift is this line less the other, so that a positive one is a higher binding energy. Its initial-state part is the change in the depth of the shell's Kohn–Sham level without a hole, and its final-state part is the rest, which is negative where the hole is better screened. Satellites, multiplets and vibrations are left out.", "method": "Plane-wave PAW DFT in VASP 6.6.1, in r²SCAN, HSE06 and PBEsol, all on that one structure, with a cutoff of 450 eV, real-space projectors, Gaussian smearing of 0.05 eV, the Γ point, and the Coulomb kernel cut off across the vacuum. The PAW files are H, O, Hf_sv_GW and I. Each energy is the difference of two self-consistent total energies, with and without the hole (ΔSCF). The hole is spherical and has no spin, and the rest of the core is frozen. The runs have no spin. The electron leaves the slab. Our own classical correction turns the thin slab, with a hole in every cell, into a thick solid with one hole. It treats the hole as a charge in a layered dielectric (after Komsa and Pasquarello, Phys. Rev. Lett. 110, 095505, 2013), whose permittivity is the slab's own answer to a field in r²SCAN. With a hole the bands' fillings are held, with few or no empty bands, so VASP's warnings of too few bands and of their order are expected. The energy is minimised until a step gains under 3 meV, or for at most 16 steps (twice, if those still gain over 30), in PBEsol from the ground state's orbitals, and then in each other functional from the last one's. That aims at the state which grows out of the ground state, though where the hole pulls an empty level down, electrons can drift into it. Charges are Bader's, from critic2, and count the hole's own. They're only a rough guide to a shift, since a hole makes its atom's basin swell, and the border between two atoms of one element moves easily. So a species' gain of Bader electrons overstates what the hole draws from the slab, most of all where its atom is bonded to the surface. A bond here is a distance within about 0.4 Å of the sum of two covalent radii.", "scale": "The calculation gives only differences, so each functional is made to match one measured line of each element, which no shift depends on: Hf 4f7/2 at 14.2 eV from the Fermi level in hafnium (as given by the X-Ray Data Booklet), with HSE06 made to match r²SCAN on HfCl4 gas instead; I 3d5/2 at 627.56 eV in HI gas (as given by Beach, 1985); O 1s at 539.9 eV in H2O gas (as given by Ozaki et al., 2016). ", "known_errors": "Our lab check was on OH, water and small molecules on oxides, half of them on TiO₂. r²SCAN missed 14 measured shifts between two lines of one element in one sample by 0.30 eV on average, or 11% of their mean size (HSE06 by 0.31 eV and PBEsol by 0.29 eV), and by 1.1 at most, and had the right sign in 14 of the 14 of 0.2 eV or more. It missed 4 distances between lines of unlike elements by 0.34 eV on average, or 0.16% (HSE06 by 0.26 eV and PBEsol by 0.53 eV), and by 0.5 at most. That met our own marks. It had no case like this one, with such a species on this sort of substrate, so these values' errors may be larger. A transition metal's own line in a compound is less sure: r²SCAN missed 6 measured shifts of Ti, Cr, Fe and Co between gases by 0.45 eV on average, or 18% (HSE06 by 0.30 eV). The scale of Hf is set in a metallic crystal, and carries over to other materials less well. On such scales r²SCAN's binding energies of gases were off from measurements by -0.1 to +0.1 eV for Sn, -1.2 to -0.3 eV for Ti, -1.1 to -0.3 eV for Cr, +0.3 to +0.4 eV for Fe and +0.2 to +0.9 eV for Co (at most 0.3%), and no other element was tested. A distance between such a line and another element's has that error too, and shifts between like compounds should be surer. On the molecules by which we chose the PAW files, r²SCAN's shifts differed on average from those of all-electron PySCF, whose whole core relaxes, by 0.04 eV for Hf (2%; 3 molecules; 0.25 eV in the final-state part alone), 0.05 eV for I (1%; 3 molecules; 0.32 eV in the final-state part alone) and 0.03 eV for O (2%; 8 molecules; 0.05 eV in the final-state part alone). In tests on a few insulators and semiconductors, a line moved by 0.03 eV on average and 0.16 at most with the holes twice as far apart, at the same coverage (21 holes, in PBEsol); by 0.03 eV on average and 0.10 at most with a thicker slab (9 holes, in PBEsol); by 0.01 eV on average and 0.08 at most with a finer k-mesh (15 holes, in PBEsol); by 0.03 eV on average and 0.13 at most with a cutoff of 600 eV and exact projectors (9 holes, in r²SCAN). Between our thin slabs of one compound, the distance of the substrate's own lines from each other varies by up to about 0.4 eV (0.7 in SrTiO₃). No shift of a surface species from a free molecule was checked against measurements, and such a one also has the error of the face's vacuum level. The lines are for this coverage, and include the field of the species in the other cells. In three PBEsol tests outside metals, a quarter of the coverage moved a line by 0.14 to 0.37 eV, or 14 to 27% of the species' change to the vacuum level. A line also depends on its structure: bonds 0.02 Å shorter moved one molecule's Hf 4f by 0.22 eV.", "substrate": {"about": "Its own lines are of a hole on one atom near the clean slab's middle, which is only 5 Å under its outermost atoms, moved by their initial-state shifts to the mean of that element's atoms there.", "binding_energy_eV": {"Hf 4f7/2": {"r²SCAN": 21.33, "HSE06": 21.31, "PBEsol": 20.97}, "O 1s": {"r²SCAN": 535.2, "HSE06": 535.2, "PBEsol": 535.35}}, "standard_deviation_of_those_atoms'_levels_in_r²SCAN_eV": {"Hf": 0.05, "O": 0.21}, "electronic_permittivity_in_the_slab's_middle_in_r²SCAN": 4.5, "change_of_the_vacuum_level_from_the_clean_face's_in_r²SCAN_eV": 0.38}, "lines": [{"line": "Hf 4f7/2", "atom": "Hf1", "which_is": "Hf in HfI4, bonded to 4 I, and to O of the surface", "atoms_like_it_with_itself": 1, "bond_lengths_ang": {"I": [2.77, 2.8, 2.88, 2.89], "surface O": [1.88]}, "height_over_the_clean_face's_outermost_heavy_atom_ang": 1.2, "binding_energy_eV": {"r²SCAN": 22.11, "HSE06": 22.17, "PBEsol": 21.74}, "shifts": [{"from": "the substrate's own line", "eV": {"r²SCAN": 0.78, "HSE06": 0.86, "PBEsol": 0.77}, "initial-state_part_in_r²SCAN_eV": 1.22, "final-state_part_in_r²SCAN_eV": -0.44}, {"from": "free HfI4's Hf bonded to 4 I", "eV": {"r²SCAN": -1.18, "HSE06": -1.17, "PBEsol": -1.21}, "initial-state_part_in_r²SCAN_eV": -0.36, "final-state_part_in_r²SCAN_eV": -0.82}], "in_r²SCAN": {"bader_charge_without_and_with_the_hole_e": [2.17, 2.0], "species'_gain_of_bader_electrons_with_the_hole": 0.32, "correction_for_the_hole's_images_already_included_eV": 2.72}}, {"line": "I 3d5/2", "atom": "I2", "which_is": "I in HfI4, bonded to Hf, and to Hf of the surface", "atoms_like_it_with_itself": 3, "bond_lengths_ang": {"Hf": [2.8], "surface Hf": [3.35]}, "height_over_the_clean_face's_outermost_heavy_atom_ang": 1.4, "binding_energy_eV": {"r²SCAN": 624.72, "HSE06": 624.78, "PBEsol": 624.75}, "shifts": [{"from": "free HfI4's I bonded to Hf", "eV": {"r²SCAN": -1.58, "HSE06": -1.57, "PBEsol": -1.57}, "initial-state_part_in_r²SCAN_eV": -0.53, "final-state_part_in_r²SCAN_eV": -1.05}], "in_r²SCAN": {"bader_charge_without_and_with_the_hole_e": [-0.55, 0.09], "species'_gain_of_bader_electrons_with_the_hole": 0.19, "range_of_the_like_atoms'_initial-state_shifts_from_this_one_eV": [-0.09, 0.09], "correction_for_the_hole's_images_already_included_eV": 2.72}}, {"line": "I 3d5/2", "atom": "I3", "which_is": "I in HfI4, bonded to Hf", "atoms_like_it_with_itself": 1, "bond_lengths_ang": {"Hf": [2.77]}, "height_over_the_clean_face's_outermost_heavy_atom_ang": 3.0, "binding_energy_eV": {"r²SCAN": 624.76, "HSE06": 624.83, "PBEsol": 624.8}, "shifts": [{"from": "free HfI4's I bonded to Hf", "eV": {"r²SCAN": -1.53, "HSE06": -1.51, "PBEsol": -1.52}, "initial-state_part_in_r²SCAN_eV": -0.63, "final-state_part_in_r²SCAN_eV": -0.9}], "in_r²SCAN": {"bader_charge_without_and_with_the_hole_e": [-0.57, 0.11], "species'_gain_of_bader_electrons_with_the_hole": 0.19, "correction_for_the_hole's_images_already_included_eV": 2.88}}, {"line": "Hf 4f7/2", "atom": "Hf4", "which_is": "surface Hf bonded to 6 O, and to I of the species", "atoms_like_it_with_itself": 3, "bond_lengths_ang": {"O": [2.02, 2.06, 2.13, 2.14, 2.18, 2.22], "species I": [3.41]}, "height_over_the_clean_face's_outermost_heavy_atom_ang": -1.6, "binding_energy_eV": {"r²SCAN": 21.49, "HSE06": 21.51, "PBEsol": 21.12}, "shifts": [{"from": "the substrate's own line", "eV": {"r²SCAN": 0.17, "HSE06": 0.2, "PBEsol": 0.15}, "initial-state_part_in_r²SCAN_eV": 0.16, "final-state_part_in_r²SCAN_eV": 0.01}], "in_r²SCAN": {"bader_charge_without_and_with_the_hole_e": [2.64, 2.75], "range_of_the_like_atoms'_initial-state_shifts_from_this_one_eV": [-0.11, 0.17], "correction_for_the_hole's_images_already_included_eV": 2.46}}, {"line": "O 1s", "atom": "O5", "which_is": "surface O bonded to 2 Hf, and to Hf of the species", "atoms_like_it_with_itself": 1, "bond_lengths_ang": {"Hf": [2.15, 2.32], "species Hf": [1.88]}, "height_over_the_clean_face's_outermost_heavy_atom_ang": -0.6, "binding_energy_eV": {"r²SCAN": 535.85, "HSE06": 535.85, "PBEsol": 535.94}, "shifts": [{"from": "the substrate's own line", "eV": {"r²SCAN": 0.65, "HSE06": 0.65, "PBEsol": 0.59}, "initial-state_part_in_r²SCAN_eV": 0.73, "final-state_part_in_r²SCAN_eV": -0.08}], "in_r²SCAN": {"bader_charge_without_and_with_the_hole_e": [-1.25, -0.77], "correction_for_the_hole's_images_already_included_eV": 2.6}}, {"line": "O 1s", "atom": "O6", "which_is": "surface O bonded to 2 H and Hf", "atoms_like_it_with_itself": 1, "bond_lengths_ang": {"H": [0.97, 0.97], "Hf": [2.26]}, "height_over_the_clean_face's_outermost_heavy_atom_ang": 0.2, "binding_energy_eV": {"r²SCAN": 539.31, "HSE06": 539.34, "PBEsol": 539.13}, "shifts": [{"from": "the substrate's own line", "eV": {"r²SCAN": 4.11, "HSE06": 4.14, "PBEsol": 3.79}, "initial-state_part_in_r²SCAN_eV": 2.28, "final-state_part_in_r²SCAN_eV": 1.83}], "in_r²SCAN": {"bader_charge_without_and_with_the_hole_e": [-1.31, -0.88], "correction_for_the_hole's_images_already_included_eV": 2.63}}], "agreement_of_the_functionals": {"shifts_whose_sign_they_agree_on": 7, "shifts_whose_sign_they_disagree_on": 0, "their_mean_span": "0.09 eV, or 6% of the shifts' mean size"}, "clean_face's_top_atoms'_binding_energies_in_r²SCAN_eV": ["O bonded to H and Hf, 0.0 Å deep: 535.96", "Hf bonded to 7 O, 1.9 Å deep: 21.28", "Hf bonded to 7 O, 2.2 Å deep: 21.59", "O bonded to H and 2 Hf, 0.6 Å deep: 536.22", "O bonded to 3 Hf, 1.3 Å deep: 534.75", "O bonded to 3 Hf, 1.2 Å deep: 535.15", "Hf bonded to 6 O, 1.9 Å deep: 21.52", "O bonded to 4 Hf, 2.8 Å deep: 535.51", "O bonded to 3 Hf, 2.0 Å deep: 534.75", "O bonded to 3 Hf, 1.7 Å deep: 535.11", "O bonded to 3 Hf, 3.2 Å deep: 535.19"], "structure": {"about": "In Å, with z along the outward normal. The atoms with lines are numbered, and the rest of the species and the slab's nearest atoms follow.", "cell_ang": [[11.87, 0.0, 0.0], [-4.945, 11.033, 0.0], [0.0, 0.0, 24.0]], "atoms": ["Hf1 0.00 0.00 0.00", "I2 -1.76 -2.16 0.26", "I3 1.34 1.64 1.80", "Hf4 3.90 -2.01 -2.82", "O5 0.10 0.69 -1.75", "O6 1.43 3.76 -0.97", "I -2.25 1.80 0.26", "I 2.26 -1.77 0.16", "H 0.62 3.48 -0.53", "H 2.16 3.36 -0.48", "O 4.88 -2.93 -4.33", "O 5.17 -0.43 -3.16", "O 5.60 -2.80 -1.81", "O 2.12 -1.98 -4.01", "Hf 1.06 -0.16 -3.48", "O 2.97 -3.97 -2.58", "O 2.84 -0.10 -2.46", "Hf 1.57 3.80 -3.23", "Hf -1.73 1.66 -2.79", "O 3.54 3.42 -2.49", "H 6.12 -2.07 -1.39", "O -0.67 0.80 -4.30", "O -0.38 3.24 -2.91", "O -0.17 -1.75 -2.97", "H 1.31 -4.31 -0.62", "O 5.41 -5.41 -2.99", "O -2.61 -0.27 -2.60", "H -4.19 -0.54 -0.60", "O 1.98 1.86 -3.87", "O -2.80 3.57 -2.42", "Hf 6.63 -3.80 -3.41", "Hf -2.21 -2.31 -3.06"]}, "run_times": ["the ground state of a slab in VASP, in PBEsol and then r²SCAN and then HSE06, with its answer to a field (131 atoms): 3,884 s on 16 vCPUs (AMD EPYC).", "a core hole of a slab in VASP, in PBEsol and then r²SCAN and then HSE06, 6 runs (131 atoms): 1,696 to 2,501 s each on 16 vCPUs (AMD EPYC, Intel Xeon)."]}